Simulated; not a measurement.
{"material": "amorphous Sc₀.₇Si₀.₃O₁N₀.₄₃ on GaN", "family": "amorphous insulators on GaN and silicon carbide", "design": {"channel": "GaN", "host": "Sc", "guest": "Si", "share": 0.3, "nitrogen": 0.3}, "what": "one cell of amorphous Sc₀.₇Si₀.₃O₁N₀.₄₃", "formula": "Sc32N20O46Si14", "method": "Quenched from the melt with the learned potential PET-MAD, which also gave the vibrations, and relaxed with its cell in r²SCAN (our DFT code). The gap with vibrations is from one snapshot, so its difference from the gap at rest is noisy. A gap is at Γ. It passes over one filled level for every 20 anions, and up to as many empty ones that are spread over fewer than ten atoms. The optical permittivity is from r²SCAN in VASP.", "check_against_measurements": {"summary": "Barriers for holes were compared with 18 photoemission values from three groups, mostly of simple oxides on GaN. A change of insulator within one group's values was 0.63 eV off, against 1.03 eV for predicting no change, but among the metal oxides alone it was hardly better than predicting no change. Barriers for electrons failed the same check (1.6 eV off, no better than no change), and oxynitrides, the interface's own dipole and the other properties are unchecked.", "properties": {"barrier for holes": {"bar": "missed, with an error in a change of 0.63 eV, where 0.5 was allowed and predicting no change gives 1.03", "least_change_taken_as_resolved": "0.65 eV"}}, "failed": {"barrier for electrons": "an error in a change of 1.63 eV, against a bar of 0.50 and 1.60 for predicting no change"}}, "known_limit": "Against 12 measured cases on GaN and SiC, ten of this method's conduction edges were within about 0.8 eV, as often high as low. MgO's was about 3 eV too low, and that of an oxide of Al and Ti 1.5 eV too high. So a change in the barrier for electrons between insulators was no better than predicting none.", "caveats": ["By our own rule, a cell is partly crystallised if its cations' strongest Bragg peak is over half a perfect crystal's. Glassy ones have 0.15 to 0.4 of it, and some lie between.", "The hybrid's gaps of these glasses can miss those of real films by about 2 eV either way. Silica's is 9.9 eV against a measured 8.9 (Afanas'ev and Stesmans, 2000), and MgO's barriers on GaN are 2.3 eV for holes and 0.1 for electrons, against a measured 1.2 and 2.8 (Supardan and colleagues, 2019)."], "quench_ps": 14.1, "partly_crystallised": false, "gap_ev": {"r2scan": 3.555, "hse06": 4.664, "dielectric_dependent_pbe0": 5.315, "dielectric_dependent_pbe0_with_vibrations": 4.879}, "cations": {"Sc": {"anions_around": 5.688, "median_bond_angstrom": 2.15}, "Si": {"anions_around": 4.0, "median_bond_angstrom": 1.671}}, "largest_force_left_ev_angstrom": 0.048, "structure_from_learned_potential": {"lattice_angstrom": [[11.123, 0.0, 0.0], [0.0, 11.123, 0.0], [0.0, 0.0, 11.123]], "sites_fractional": [["O", 0.6285, 0.6979, 0.181], ["O", 0.8237, 0.1343, 0.4588], ["O", 0.5719, 0.9607, 0.6909], ["Sc", 0.1323, 0.6498, 0.8071], ["N", 0.1943, 0.4118, 0.4059], ["Si", 0.7697, 0.3032, 0.6717], ["Sc", 0.3579, 0.4756, 0.3388], ["O", 0.2463, 0.5205, 0.735], ["Si", 0.2606, 0.2183, 0.1723], ["Si", 0.0951, 0.4052, 0.2834], ["Si", 0.3713, 0.7658, 0.9575], ["O", 0.2624, 0.9148, 0.4326], ["N", 0.0912, 0.5451, 0.2029], ["N", 0.4834, 0.6516, 0.5664], ["O", 0.8083, 0.9933, 0.8164], ["Sc", 0.6461, 0.8959, 0.4246], ["Sc", 0.53, 0.2404, 0.4988], ["Si", 0.7229, 0.9385, 0.9293], ["O", 0.6419, 0.2354, 0.6393], ["Sc", 0.9218, 0.1387, 0.8829], ["O", 0.3823, 0.5361, 0.1555], ["Sc", 0.7186, 0.0529, 0.6565], ["Sc", 0.9532, 0.5979, 0.0684], ["Sc", 0.223, 0.5127, 0.0695], ["O", 0.5919, 0.0038, 0.9305], ["N", 0.9572, 0.3387, 0.3281], ["O", 0.8498, 0.1918, 0.7198], ["O", 0.092, 0.5215, 0.9454], ["Sc", 0.3218, 0.9759, 0.1055], ["O", 0.7339, 0.7995, 0.8837], ["N", 0.1352, 0.3068, 0.1655], ["O", 0.0471, 0.2898, 0.8683], ["Sc", 0.839, 0.7301, 0.3077], ["O", 0.3646, 0.8639, 0.6552], ["N", 0.4993, 0.7438, 0.8751], ["O", 0.2864, 0.1577, 0.0341], ["Si", 0.1798, 0.9514, 0.8423], ["N", 0.5883, 0.0815, 0.4183], ["Sc", 0.4137, 0.0238, 0.3559], ["N", 0.3057, 0.9026, 0.9209], ["O", 0.4757, 0.842, 0.372], ["Sc", 0.1296, 0.9962, 0.32], ["N", 0.9883, 0.5112, 0.7414], ["O", 0.6285, 0.437, 0.1375], ["O", 0.32, 0.3017, 0.742], ["Sc", 0.0088, 0.8995, 0.074], ["Sc", 0.9099, 0.9631, 0.4508], ["Sc", 0.4589, 0.7084, 0.2401], ["Sc", 0.3259, 0.7563, 0.5023], ["N", 0.0679, 0.0627, 0.4921], ["O", 0.957, 0.7495, 0.1698], ["O", 0.7747, 0.9207, 0.5601], ["Sc", 0.7206, 0.38, 0.9613], ["O", 0.1659, 0.8708, 0.1758], ["Sc", 0.9402, 0.2266, 0.1702], ["Sc", 0.4243, 0.9886, 0.7973], ["O", 0.8109, 0.559, 0.2132], ["N", 0.7848, 0.9086, 0.3093], ["Si", 0.8217, 0.0067, 0.199], ["Si", 0.6834, 0.574, 0.1316], ["O", 0.6925, 0.7147, 0.4307], ["O", 0.2687, 0.6607, 0.9468], ["O", 0.8357, 0.228, 0.0059], ["O", 0.9261, 0.7427, 0.6537], ["Sc", 0.272, 0.2997, 0.552], ["Sc", 0.9843, 0.228, 0.495], ["O", 0.2945, 0.6634, 0.3451], ["O", 0.1419, 0.6707, 0.5715], ["O", 0.7321, 0.4086, 0.7652], ["N", 0.9309, 0.5743, 0.4883], ["O", 0.3968, 0.7973, 0.0992], ["Si", 0.0023, 0.7072, 0.528], ["O", 0.8932, 0.4451, 0.9702], ["Sc", 0.612, 0.1132, 0.0824], ["O", 0.1251, 0.8422, 0.7561], ["Si", 0.6419, 0.6808, 0.8848], ["O", 0.5731, 0.2641, 0.9928], ["N", 0.802, 0.963, 0.0538], ["Si", 0.3349, 0.4317, 0.8098], ["O", 0.9921, 0.7401, 0.934], ["O", 0.3566, 0.1431, 0.5118], ["O", 0.6619, 0.6407, 0.7402], ["Si", 0.5909, 0.6156, 0.4628], ["Sc", 0.8165, 0.4414, 0.3948], ["O", 0.4307, 0.3924, 0.5195], ["N", 0.9741, 0.0418, 0.2103], ["Sc", 0.4663, 0.3844, 0.0758], ["N", 0.6979, 0.5796, 0.9797], ["Sc", 0.5454, 0.4974, 0.6622], ["O", 0.3034, 0.3904, 0.95], ["O", 0.8493, 0.3619, 0.565], ["O", 0.482, 0.0314, 0.1737], ["O", 0.6759, 0.5111, 0.5288], ["O", 0.473, 0.4717, 0.8193], ["Sc", 0.5282, 0.7815, 0.6901], ["Sc", 0.9411, 0.8481, 0.8053], ["Sc", 0.8304, 0.5657, 0.6571], ["Sc", 0.1241, 0.7176, 0.2744], ["O", 0.3779, 0.3062, 0.2124], ["Sc", 0.2173, 0.216, 0.8731], ["N", 0.0022, 0.7987, 0.4063], ["Si", 0.0004, 0.4314, 0.8701], ["O", 0.1018, 0.3068, 0.606], ["N", 0.7492, 0.1435, 0.2188], ["O", 0.5253, 0.561, 0.3463], ["Si", 0.71, 0.1623, 0.3645], ["Sc", 0.2263, 0.0151, 0.5803], ["O", 0.6713, 0.3036, 0.3891], ["N", 0.052, 0.0016, 0.9139], ["Sc", 0.0854, 0.4844, 0.5762], ["N", 0.2654, 0.0921, 0.2558], ["N", 0.2505, 0.0664, 0.7644]]}, "structure_after_r2scan": {"lattice_angstrom": [[11.183, 0.062, -0.27], [0.062, 11.321, -0.018], [-0.27, -0.018, 11.006]], "sites_fractional": [["O", 0.6148, 0.6967, 0.1844], ["O", 0.8106, 0.1177, 0.4762], ["O", 0.6677, 0.9115, 0.6025], ["Sc", 0.138, 0.6281, 0.7768], ["N", 0.1985, 0.4149, 0.4202], ["Si", 0.768, 0.3019, 0.6773], ["Sc", 0.3241, 0.5073, 0.3266], ["O", 0.2619, 0.4881, 0.7278], ["Si", 0.2487, 0.2133, 0.1643], ["Si", 0.0992, 0.3944, 0.2905], ["Si", 0.3763, 0.7641, 0.9436], ["O", 0.2655, 0.9482, 0.4481], ["N", 0.1313, 0.5304, 0.2169], ["N", 0.4924, 0.6702, 0.5763], ["O", 0.8042, 0.0123, 0.8393], ["Sc", 0.6359, 0.8984, 0.4204], ["Sc", 0.5313, 0.2498, 0.5018], ["Si", 0.7053, 0.9488, 0.9229], ["O", 0.6533, 0.2178, 0.6399], ["Sc", 0.9305, 0.14, 0.8939], ["O", 0.3844, 0.5447, 0.1514], ["Sc", 0.7575, 0.0546, 0.6546], ["Sc", 0.9249, 0.6153, 0.0321], ["Sc", 0.2283, 0.5367, 0.0548], ["O", 0.5751, 0.0136, 0.8925], ["N", 0.9615, 0.3469, 0.3508], ["O", 0.8628, 0.2046, 0.7323], ["O", 0.0833, 0.5312, 0.9383], ["Sc", 0.3149, 0.97, 0.0948], ["O", 0.7178, 0.8195, 0.8557], ["N", 0.1151, 0.2822, 0.1834], ["O", 0.0505, 0.2903, 0.8785], ["Sc", 0.8375, 0.7232, 0.3207], ["O", 0.4211, 0.8933, 0.6545], ["N", 0.5076, 0.734, 0.8789], ["O", 0.2712, 0.1559, 0.024], ["Si", 0.1747, 0.9391, 0.829], ["N", 0.5784, 0.087, 0.4109], ["Sc", 0.4054, 0.0381, 0.3533], ["N", 0.3108, 0.9006, 0.9042], ["O", 0.4646, 0.8538, 0.3675], ["Sc", 0.1265, 0.9905, 0.3038], ["N", 0.9902, 0.4921, 0.7301], ["O", 0.6252, 0.4537, 0.109], ["O", 0.3386, 0.2783, 0.7654], ["Sc", 0.009, 0.8818, 0.0667], ["Sc", 0.9243, 0.9547, 0.465], ["Sc", 0.4523, 0.7097, 0.2367], ["Sc", 0.3529, 0.7944, 0.4971], ["N", 0.0545, 0.0754, 0.4485], ["O", 0.9525, 0.731, 0.1749], ["O", 0.914, 0.9718, 0.6414], ["Sc", 0.7187, 0.3661, 0.9666], ["O", 0.1607, 0.8557, 0.1732], ["Sc", 0.935, 0.2125, 0.1844], ["Sc", 0.4099, 0.0016, 0.7894], ["O", 0.793, 0.5543, 0.2383], ["N", 0.7901, 0.9044, 0.3233], ["Si", 0.8122, 0.9955, 0.2022], ["Si", 0.6836, 0.5833, 0.1359], ["O", 0.6812, 0.7173, 0.4272], ["O", 0.272, 0.6625, 0.9222], ["O", 0.8406, 0.2287, 0.0163], ["O", 0.9166, 0.7262, 0.6551], ["Sc", 0.2877, 0.3375, 0.573], ["Sc", 0.9691, 0.2213, 0.5013], ["O", 0.2909, 0.6856, 0.3546], ["O", 0.1239, 0.6345, 0.585], ["O", 0.7203, 0.403, 0.7676], ["N", 0.9134, 0.5745, 0.4798], ["O", 0.3859, 0.7927, 0.0907], ["Si", 0.9952, 0.6933, 0.5341], ["O", 0.8874, 0.443, 0.9561], ["Sc", 0.6044, 0.1008, 0.0883], ["O", 0.1227, 0.8205, 0.757], ["Si", 0.6535, 0.6911, 0.8936], ["O", 0.575, 0.2592, 0.0093], ["N", 0.7386, 0.9577, 0.0691], ["Si", 0.3489, 0.4124, 0.8228], ["O", 0.9614, 0.7534, 0.9341], ["O", 0.3565, 0.1798, 0.5054], ["O", 0.6772, 0.6337, 0.7555], ["Si", 0.5852, 0.6194, 0.4691], ["Sc", 0.8038, 0.4411, 0.3936], ["O", 0.4561, 0.3986, 0.5664], ["N", 0.9628, 0.0243, 0.1826], ["Sc", 0.4606, 0.3816, 0.0782], ["N", 0.7362, 0.6193, 0.9997], ["Sc", 0.547, 0.5102, 0.6835], ["O", 0.3006, 0.3962, 0.9603], ["O", 0.843, 0.3608, 0.5698], ["O", 0.4714, 0.0249, 0.1663], ["O", 0.6721, 0.5167, 0.536], ["O", 0.4845, 0.4566, 0.8434], ["Sc", 0.5675, 0.7936, 0.6922], ["Sc", 0.9373, 0.8602, 0.7841], ["Sc", 0.8255, 0.5605, 0.6586], ["Sc", 0.116, 0.7078, 0.2792], ["O", 0.3613, 0.3043, 0.202], ["Sc", 0.2075, 0.2038, 0.8587], ["N", 0.0086, 0.7898, 0.4188], ["Si", 0.9998, 0.4277, 0.8684], ["O", 0.118, 0.2704, 0.5997], ["N", 0.7513, 0.136, 0.2292], ["O", 0.5055, 0.5643, 0.3567], ["Si", 0.7034, 0.158, 0.3697], ["Sc", 0.2085, 0.0837, 0.5575], ["O", 0.672, 0.2998, 0.3907], ["N", 0.0556, 0.9909, 0.9094], ["Sc", 0.0554, 0.4595, 0.552], ["N", 0.2584, 0.0833, 0.2409], ["N", 0.2291, 0.0552, 0.7464]]}, "run_times": ["r²SCAN and HSE06 on the channel's crystal in our DFT code (4 atoms): 11 s on 16 vCPUs (Intel Xeon).", "melt, quench and vibrations of the glass with PET-MAD, 6 runs (112 atoms): 2,162 to 3,816 s each on 4 vCPUs (AMD EPYC).", "r²SCAN relaxation of the glass in our DFT code, 6 runs (112 atoms): 128 to 988 s each on 16 vCPUs (AMD EPYC, Intel Xeon).", "levels of the glass in our DFT code, once with HSE06 and twice with dielectric-dependent PBE0, 6 runs (112 atoms): 221 to 437 s each on 16 vCPUs (AMD EPYC).", "melt and quench of the insulator on the channel with PET-MAD, 10 runs (298 atoms): 1,197 to 2,655 s each on 16 vCPUs (AMD EPYC, Intel Xeon).", "r²SCAN relaxation of the stack in our DFT code, 10 runs (388 atoms): 313 to 947 s each on 16 vCPUs (AMD EPYC, Intel Xeon)."]}